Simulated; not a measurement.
{"material": "MoSi₂ on diamond(110)", "family": "contacts to diamond", "design": {"semiconductor": "diamond", "face": "(110)", "contact": "MoSi2", "termination": null}, "name": "MoSi₂ on diamond(110)", "semiconductor": "diamond", "semiconductor_face": "(110)", "contact": "MoSi2", "contact_structure": "MoSi₂ type", "contact_space_group": "I4/mmm", "spin": "none, so any magnetic order is left out", "terminating_element": null, "segregated_element": null, "method": "Periodic cells of alternating semiconductor and contact, each with two interfaces and its own orientation of the contact, which takes the strain. The learned potential PET-MAD chose each cell's endings and arrangement. Our DFT code then relaxed all but the semiconductor's middle in r²SCAN (PAW, 480 eV). A barrier joins r²SCAN's Fermi level to the bulk's HSE06 band edges through the electrostatic potential in that middle, with spin–orbit coupling in the valence edge. It and the interface energy are means of the cell's two interfaces. The interface energy is against the bulk semiconductor and the strained contact, whose strain energy is the learned potential's, at the chemical potentials given, which are in the middle of any range that is left free, and against the pure element for any added atoms. That with no reservoir has each cell at the potentials that favour it least, of those that the two crystals allow. A relaxation has settled once its forces are under 0.12 eV/Å and the next step promises under 0.03 eV, or once they are under 0.35 eV/Å and two steps have gained under 0.03 eV.", "check_against_measurements": {"summary": "This method failed its comparison with measurements on such contacts. Against published hole barriers of 38 contacts on bare or terminated diamond, it was 0.62 eV off (root mean square), and 0.31 eV too high on average. The difference between two contacts or terminations was 0.66 eV off, which ties with the 0.67 eV of predicting none. Compounds and interface energies are unchecked. That comparison came before terminated faces were made to keep their order, and a rerun of most of those cases was no better. The calculated gap is 5.30 eV, against a measured 5.47 (as quoted by Baumann and Nemanich, Journal of Applied Physics 83, 2072, 1998). So these values are this method's, and aren't known to be a real contact's.", "properties": {}}, "notes": ["every interface is clean and at 0 K; the search lets the outer 3 to 4 Å of each crystal mix, which for a reactive metal can take up most or all of the contact, as that may be only 11 Å thick", "the search is short and can miss the lowest arrangement, and the barriers have no image lowering or band bending", "the k-mesh is shifted to leave out the zone's centre, so states at a band's very edge aren't sampled; a negative barrier means that the Fermi level lies in the band, and its size is rough", "VASP supplied the band edges' small steps from the k-mesh to the true extrema, and the spin–orbit shift"], "electron_barrier_eV": 4.29, "hole_barrier_eV": 1.0, "hse06_band_gap_eV": 5.3, "interface_energy_J_per_m2": 5.03, "interface_energy_with_no_reservoir_J_per_m2": 5.4, "values_are": "means over the cells", "cells_without_a_result": 0, "barrier_standard_error_eV": 0.07, "barrier_standard_error_is": "from the 0.14 eV by which such a contact's cells usually scatter", "chemical_potentials_against_the_elements_eV": {"C": 0.0, "Mo": -0.71, "Si": -0.35}, "cells": [{"contact_face": "(101)", "contact_strains_percent": [3.0, -3.5], "area_angstrom2": 53.8, "formula": "C144Mo20Si32", "electron_barrier_eV": 4.23, "hole_barrier_eV": 1.07, "interface_energy_J_per_m2": 5.26, "k_mesh": [6, 2, 1], "largest_force_eV_per_angstrom": 0.315, "relaxation_settled": true, "thickest_mixed_layer_angstrom": 0.0, "contact_atoms": 52, "contact_atoms_over_3.6_angstrom_from_the_semiconductors": 35, "structure_from_the_learned_potential": {"lattice_angstrom": [[-2.518, 3.561, 0.0], [-10.071, -7.121, 0.0], [-3.083, -1.64, 29.037]], "species": ["Mo", "Mo", "Mo", "Mo", "Si", "Si", "Si", "Si", "Si", "Si", "Si", "Si", "Mo", "Mo", "Mo", "Mo", "C", "C", "C", "C", "C", "C", "C", "C", "C", "C", "C", "C", "C", "C", "C", "C", "C", "C", "C", "C", "C", "C", "C", "C", "C", "C", "C", "C", "C", "C", "C", "C", "C", "C", "C", "C", "C", "C", "C", "C", "C", "C", "C", "C", "C", "C", "C", "C", "C", "C", "C", "C", "C", "C", "C", "C", "C", "C", "C", "C", "C", "C", "C", "C", "C", "C", "C", "C", "C", "C", "C", "C", "C", "C", "C", "C", "C", "C", "C", "C", "C", "C", "C", "C", "C", "C", "C", "C", "C", "C", "C", "C", "C", "C", "C", "C", "C", "C", "C", "C", "C", "C", "C", "C", "C", "C", "C", "C", "C", "C", "C", "C", "C", "C", "C", "C", "C", "C", "C", "C", "C", "C", "C", "C", "C", "C", "C", "C", "C", "C", "C", "C", "C", "C", "C", "C", "C", "C", "C", "C", "C", "C", "C", "C", "Mo", "Mo", "Mo", "Mo", "Si", "Si", "Si", "Si", "Si", "Si", "Si", "Si", "Mo", "Mo", "Mo", "Mo", "Si", "Si", "Si", "Si", "Si", "Si", "Si", "Si", "Mo", "Mo", "Mo", "Mo", "Si", "Si", "Si", "Si", "Si", "Si", "Si", "Si"], "cartesian_positions_angstrom": [[-3.133, 2.42, -11.598], [-5.036, -0.274, -11.586], [-6.916, -2.935, -11.55], [-8.805, -5.601, -11.542], [-2.592, 0.113, -10.596], [-4.528, -2.558, -10.532], [-8.901, -1.668, -10.519], [-10.791, -4.31, -10.515], [-4.596, 1.384, -9.643], [-8.373, -3.939, -9.608], [-6.486, -1.209, -9.526], [-10.258, -6.556, -9.519], [-4.016, -0.895, -8.74], [-2.305, 1.828, -8.706], [-10.251, -2.662, -8.596], [-6.092, -3.527, -8.559], [-10.085, -4.42, -6.942], [-2.551, -0.959, -6.926], [-6.282, -1.833, -6.913], [-8.815, -5.264, -6.91], [-7.552, -0.981, -6.912], [-8.836, -1.766, -6.907], [-3.738, 1.856, -6.901], [-7.518, -4.488, -6.887], [-11.335, -5.264, -6.851], [-5.032, -0.989, -6.85], [-3.777, -1.758, -6.811], [-2.515, 2.633, -6.786], [-2.525, 0.012, -5.703], [-3.78, 0.872, -5.698], [-6.297, 0.829, -5.672], [-5.038, -0.006, -5.683], [-1.263, 0.888, -5.677], [-10.066, -7.058, -5.671], [-10.075, -3.543, -5.667], [-8.805, -6.2, -5.663], [-8.816, -2.697, -5.669], [-7.555, -0.036, -5.666], [-7.548, -3.541, -5.668], [-6.288, -2.7, -5.645], [-2.518, -0.898, -4.416], [-3.773, 1.783, -4.415], [-3.777, -1.791, -4.406], [-10.083, -4.447, -4.398], [-6.29, -1.782, -4.394], [-5.027, -0.896, -4.405], [-2.519, 2.682, -4.404], [-11.343, -5.337, -4.405], [-8.817, -1.784, -4.405], [-8.812, -5.324, -4.396], [-7.557, -0.903, -4.395], [-7.553, -4.445, -4.402], [-2.518, 0.0, -3.147], [-3.777, -2.67, -3.147], [0.0, 0.0, -3.147], [-3.777, 0.89, -3.147], [-10.071, -3.561, -3.147], [-1.259, 0.89, -3.147], [-7.553, -3.561, -3.147], [-8.812, -6.231, -3.147], [-5.036, -3.561, -3.147], [-8.812, -2.67, -3.147], [-5.036, 0.0, -3.147], [-6.294, -2.67, -3.147], [-1.259, 1.78, -1.888], [-2.518, -0.89, -1.888], [-8.812, -5.341, -1.888], [-2.518, 2.67, -1.888], [-8.812, -1.78, -1.888], [-10.071, -4.451, -1.888], [-6.294, -1.78, -1.888], [-7.553, -4.451, -1.888], [-3.777, -1.78, -1.888], [-7.553, -0.89, -1.888], [-3.777, 1.78, -1.888], [-5.036, -0.89, -1.888], [-10.071, -3.561, -0.629], [-1.259, 0.89, -0.629], [-7.553, -3.561, -0.629], [-8.812, -6.231, -0.629], [-5.036, -3.561, -0.629], [-8.812, -2.67, -0.629], [-5.036, 0.0, -0.629], [-6.294, -2.67, -0.629], [-2.518, 0.0, -0.629], [-3.777, -2.67, -0.629], [0.0, 0.0, -0.629], [-3.777, 0.89, -0.629], [-8.812, -1.78, 0.629], [-10.071, -4.451, 0.629], [-6.294, -1.78, 0.629], [-7.553, -4.451, 0.629], [-3.777, -1.78, 0.629], [-7.553, -0.89, 0.629], [-3.777, 1.78, 0.629], [-5.036, -0.89, 0.629], [-11.33, -5.341, 0.629], [-2.518, -0.89, 0.629], [-8.812, -5.341, 0.629], [-2.518, 2.67, 0.629], [-5.036, -3.561, 1.888], [-8.812, -2.67, 1.888], [-5.036, 0.0, 1.888], [-6.294, -2.67, 1.888], [-2.518, 0.0, 1.888], [-3.777, -2.67, 1.888], [0.0, 0.0, 1.888], [-3.777, 0.89, 1.888], [-10.071, -3.561, 1.888], [-1.259, 0.89, 1.888], [-7.553, -3.561, 1.888], [-11.33, -2.67, 1.888], [-3.777, -1.78, 3.147], [-7.553, -0.89, 3.147], [-3.777, 1.78, 3.147], [-5.036, -0.89, 3.147], [-1.259, 1.78, 3.147], [-2.518, -0.89, 3.147], [-8.812, -5.341, 3.147], [-2.518, 2.67, 3.147], [-8.812, -1.78, 3.147], [-10.071, -4.451, 3.147], [-6.294, -1.78, 3.147], [-7.553, -4.451, 3.147], [-7.563, -3.558, 4.407], [0.01, -0.022, 4.411], [-5.04, -0.004, 4.4], [-5.041, -3.546, 4.395], [-2.508, -0.003, 4.4], [-6.308, -2.66, 4.4], [-3.779, 0.875, 4.398], [-1.241, 0.879, 4.404], [-6.297, 0.895, 4.403], [-10.076, -3.566, 4.422], [-8.82, -2.663, 4.409], [-8.813, -6.23, 4.421], [-6.299, -1.755, 5.662], [-5.038, -0.909, 5.668], [-2.525, 2.605, 5.684], [-7.551, -0.853, 5.667], [-2.517, -0.912, 5.663], [-7.554, -4.446, 5.684], [-3.786, 1.742, 5.674], [-3.774, -1.763, 5.676], [-11.334, -5.348, 5.68], [-8.81, -1.721, 5.682], [-10.073, -4.469, 5.708], [-8.814, -5.324, 5.709], [-10.08, -7.082, 6.791], [-8.814, -2.698, 6.819], [-7.563, -3.466, 6.85], [-1.261, 0.802, 6.855], [-5.078, 0.031, 6.89], [-11.37, -2.755, 6.905], [-3.778, 0.796, 6.915], [-6.275, 0.871, 6.915], [-6.311, -2.629, 6.928], [-5.04, -3.478, 6.918], [-10.038, -3.497, 6.928], [-2.508, -0.045, 6.942], [-6.493, -0.931, 8.567], [-4.851, 1.768, 8.601], [-10.281, -6.269, 8.713], [-8.571, -3.569, 8.747], [-2.327, 2.108, 9.529], [-6.097, -3.244, 9.53], [-4.21, -0.51, 9.617], [-10.504, -2.283, 9.654], [-1.8, -0.142, 10.515], [-6.205, 0.776, 10.522], [-8.06, -1.898, 10.535], [-9.995, -4.567, 10.612], [-3.788, 1.151, 11.547], [-5.676, -1.518, 11.554], [-7.556, -4.18, 11.59], [-11.979, -3.312, 11.602], [-7.657, -0.247, 12.539], [-9.546, -2.912, 12.56], [-1.374, 1.524, 12.56], [-3.255, -1.136, 12.534], [-7.102, -2.53, 13.525], [-9.002, -5.208, 13.533], [-3.336, 2.803, 13.528], [-5.22, 0.137, 13.513], [-4.686, -2.152, 14.506], [-9.097, -1.266, 14.52], [-10.99, -3.94, 14.534], [-2.803, 0.515, 14.521], [-6.67, -0.885, 15.509], [-8.568, -3.563, 15.517], [-10.452, -6.228, 15.529], [-4.783, 1.788, 15.516], [-6.124, -3.18, 16.482], [-10.531, -2.285, 16.503], [-2.346, 2.167, 16.506], [-4.229, -0.494, 16.483]]}, "structure_relaxed_in_r2scan": {"lattice_angstrom": [[-2.518, 3.561, 0.0], [-10.071, -7.121, 0.0], [-3.033, -1.458, 29.047]], "species": ["Mo", "Mo", "Mo", "Mo", "Si", "Si", "Si", "Si", "Si", "Si", "Si", "Si", "Mo", "Mo", "Mo", "Mo", "C", "C", "C", "C", "C", "C", "C", "C", "C", "C", "C", "C", "C", "C", "C", "C", "C", "C", "C", "C", "C", "C", "C", "C", "C", "C", "C", "C", "C", "C", "C", "C", "C", "C", "C", "C", "C", "C", "C", "C", "C", "C", "C", "C", "C", "C", "C", "C", "C", "C", "C", "C", "C", "C", "C", "C", "C", "C", "C", "C", "C", "C", "C", "C", "C", "C", "C", "C", "C", "C", "C", "C", "C", "C", "C", "C", "C", "C", "C", "C", "C", "C", "C", "C", "C", "C", "C", "C", "C", "C", "C", "C", "C", "C", "C", "C", "C", "C", "C", "C", "C", "C", "C", "C", "C", "C", "C", "C", "C", "C", "C", "C", "C", "C", "C", "C", "C", "C", "C", "C", "C", "C", "C", "C", "C", "C", "C", "C", "C", "C", "C", "C", "C", "C", "C", "C", "C", "C", "C", "C", "C", "C", "C", "C", "Mo", "Mo", "Mo", "Mo", "Si", "Si", "Si", "Si", "Si", "Si", "Si", "Si", "Mo", "Mo", "Mo", "Mo", "Si", "Si", "Si", "Si", "Si", "Si", "Si", "Si", "Mo", "Mo", "Mo", "Mo", "Si", "Si", "Si", "Si", "Si", "Si", "Si", "Si"], "cartesian_positions_angstrom": [[-3.16, 2.327, -11.602], [-5.085, -0.327, -11.6], [-6.943, -3.016, -11.546], [-8.838, -5.735, -11.552], [-2.633, 0.048, -10.746], [-4.572, -2.57, -10.499], [-8.931, -1.74, -10.535], [-10.842, -4.472, -10.446], [-4.717, 1.406, -9.714], [-8.514, -4.096, -9.658], [-6.51, -1.228, -9.488], [-10.254, -6.782, -9.416], [-4.012, -0.769, -8.727], [-2.343, 1.44, -8.673], [-10.212, -2.657, -8.569], [-6.185, -3.553, -8.556], [-10.078, -4.401, -6.931], [-2.531, -0.908, -6.903], [-6.294, -1.839, -6.908], [-8.822, -5.266, -6.901], [-7.558, -0.969, -6.913], [-8.838, -1.778, -6.892], [-3.755, 1.831, -6.86], [-7.521, -4.49, -6.894], [-11.342, -5.246, -6.847], [-5.038, -0.997, -6.847], [-3.776, -1.734, -6.829], [-2.528, 2.608, -6.785], [-2.518, 0.021, -5.683], [-3.785, 0.866, -5.679], [-6.29, 0.838, -5.695], [-5.043, -0.007, -5.687], [-1.262, 0.901, -5.673], [-10.08, -7.055, -5.692], [-10.079, -3.538, -5.662], [-8.816, -6.2, -5.679], [-8.813, -2.705, -5.664], [-7.556, -0.025, -5.683], [-7.555, -3.551, -5.652], [-6.301, -2.703, -5.657], [-2.516, -0.893, -4.413], [-3.778, 1.783, -4.407], [-3.774, -1.789, -4.415], [-10.074, -4.438, -4.403], [-6.291, -1.794, -4.403], [-5.034, -0.902, -4.407], [-2.519, 2.676, -4.408], [-11.33, -5.328, -4.404], [-8.801, -1.784, -4.408], [-8.816, -5.331, -4.399], [-7.544, -0.898, -4.406], [-7.55, -4.463, -4.402], [-2.518, 0.0, -3.147], [-3.777, -2.67, -3.147], [0.0, 0.0, -3.147], [-3.777, 0.89, -3.147], [-10.071, -3.561, -3.147], [-1.259, 0.89, -3.147], [-7.553, -3.561, -3.147], [-8.812, -6.231, -3.147], [-5.036, -3.561, -3.147], [-8.812, -2.67, -3.147], [-5.036, 0.0, -3.147], [-6.294, -2.67, -3.147], [-1.259, 1.78, -1.888], [-2.518, -0.89, -1.888], [-8.812, -5.341, -1.888], [-2.518, 2.67, -1.888], [-8.812, -1.78, -1.888], [-10.071, -4.451, -1.888], [-6.294, -1.78, -1.888], [-7.553, -4.451, -1.888], [-3.777, -1.78, -1.888], [-7.553, -0.89, -1.888], [-3.777, 1.78, -1.888], [-5.036, -0.89, -1.888], [-10.071, -3.561, -0.629], [-1.259, 0.89, -0.629], [-7.553, -3.561, -0.629], [-8.812, -6.231, -0.629], [-5.036, -3.561, -0.629], [-8.812, -2.67, -0.629], [-5.036, 0.0, -0.629], [-6.294, -2.67, -0.629], [-2.518, 0.0, -0.629], [-3.777, -2.67, -0.629], [0.0, 0.0, -0.629], [-3.777, 0.89, -0.629], [-8.812, -1.78, 0.629], [-10.071, -4.451, 0.629], [-6.294, -1.78, 0.629], [-7.553, -4.451, 0.629], [-3.777, -1.78, 0.629], [-7.553, -0.89, 0.629], [-3.777, 1.78, 0.629], [-5.036, -0.89, 0.629], [-11.33, -5.341, 0.629], [-2.518, -0.89, 0.629], [-8.812, -5.341, 0.629], [-2.518, 2.67, 0.629], [-5.036, -3.561, 1.888], [-8.812, -2.67, 1.888], [-5.036, 0.0, 1.888], [-6.294, -2.67, 1.888], [-2.518, 0.0, 1.888], [-3.777, -2.67, 1.888], [0.0, 0.0, 1.888], [-3.777, 0.89, 1.888], [-10.071, -3.561, 1.888], [-1.259, 0.89, 1.888], [-7.553, -3.561, 1.888], [-11.33, -2.67, 1.888], [-3.777, -1.78, 3.147], [-7.553, -0.89, 3.147], [-3.777, 1.78, 3.147], [-5.036, -0.89, 3.147], [-1.259, 1.78, 3.147], [-2.518, -0.89, 3.147], [-8.812, -5.341, 3.147], [-2.518, 2.67, 3.147], [-8.812, -1.78, 3.147], [-10.071, -4.451, 3.147], [-6.294, -1.78, 3.147], [-7.553, -4.451, 3.147], [-7.55, -3.55, 4.407], [0.002, -0.009, 4.41], [-5.034, 0.008, 4.403], [-5.036, -3.55, 4.405], [-2.509, -0.01, 4.398], [-6.293, -2.658, 4.402], [-3.77, 0.88, 4.402], [-1.254, 0.882, 4.408], [-6.296, 0.893, 4.404], [-10.069, -3.557, 4.413], [-8.809, -2.663, 4.413], [-8.81, -6.232, 4.413], [-6.296, -1.743, 5.654], [-5.035, -0.9, 5.654], [-2.511, 2.607, 5.698], [-7.562, -0.864, 5.683], [-2.513, -0.911, 5.656], [-7.554, -4.44, 5.689], [-3.775, 1.752, 5.68], [-3.778, -1.746, 5.659], [-11.328, -5.347, 5.678], [-8.827, -1.73, 5.695], [-10.078, -4.462, 5.688], [-8.813, -5.311, 5.684], [-10.068, -7.055, 6.789], [-8.822, -2.719, 6.83], [-7.555, -3.449, 6.847], [-1.257, 0.795, 6.849], [-5.076, 0.042, 6.899], [-11.358, -2.716, 6.863], [-3.769, 0.813, 6.899], [-6.278, 0.89, 6.886], [-6.301, -2.605, 6.908], [-5.04, -3.48, 6.915], [-10.067, -3.539, 6.908], [-2.516, -0.056, 6.93], [-6.411, -0.904, 8.558], [-4.908, 1.747, 8.566], [-10.255, -5.897, 8.676], [-8.587, -3.695, 8.726], [-2.344, 2.322, 9.414], [-6.088, -3.23, 9.487], [-4.081, -0.368, 9.662], [-10.396, -2.307, 9.717], [-1.752, 0.008, 10.449], [-6.183, 0.835, 10.54], [-8.024, -1.892, 10.502], [-9.962, -4.51, 10.75], [-3.758, 1.271, 11.552], [-5.651, -1.448, 11.547], [-7.511, -4.136, 11.602], [-11.954, -3.229, 11.603], [-7.626, -0.174, 12.528], [-9.505, -2.834, 12.594], [-1.38, 1.588, 12.56], [-3.222, -1.032, 12.523], [-7.064, -2.452, 13.525], [-8.979, -5.138, 13.558], [-3.305, 2.892, 13.55], [-5.186, 0.231, 13.488], [-4.66, -2.064, 14.499], [-9.072, -1.18, 14.524], [-10.967, -3.857, 14.549], [-2.779, 0.6, 14.524], [-6.648, -0.784, 15.491], [-8.563, -3.47, 15.524], [-10.442, -6.153, 15.561], [-4.769, 1.869, 15.499], [-6.122, -3.086, 16.456], [-10.52, -2.187, 16.522], [-2.335, 2.232, 16.526], [-4.177, -0.387, 16.489]]}}, {"contact_face": "(101)", "contact_strains_percent": [3.0, -3.5], "area_angstrom2": 53.8, "formula": "C144Mo20Si32", "electron_barrier_eV": 4.31, "hole_barrier_eV": 0.98, "interface_energy_J_per_m2": 5.13, "k_mesh": [6, 2, 1], "largest_force_eV_per_angstrom": 0.284, "relaxation_settled": true, "thickest_mixed_layer_angstrom": 0.0, "contact_atoms": 52, "contact_atoms_over_3.6_angstrom_from_the_semiconductors": 36, "structure_from_the_learned_potential": {"lattice_angstrom": [[2.518, 3.561, 0.0], [-10.071, 7.121, 0.0], [5.244, -2.737, 29.02]], "species": ["Mo", "Mo", "Mo", "Mo", "Si", "Si", "Si", "Si", "Si", "Si", "Si", "Si", "Mo", "Mo", "Mo", "Mo", "C", "C", "C", "C", "C", "C", "C", "C", "C", "C", "C", "C", "C", "C", "C", "C", "C", "C", "C", "C", "C", "C", "C", "C", "C", "C", "C", "C", "C", "C", "C", "C", "C", "C", "C", "C", "C", "C", "C", "C", "C", "C", "C", "C", "C", "C", "C", "C", "C", "C", "C", "C", "C", "C", "C", "C", "C", "C", "C", "C", "C", "C", "C", "C", "C", "C", "C", "C", "C", "C", "C", "C", "C", "C", "C", "C", "C", "C", "C", "C", "C", "C", "C", "C", "C", "C", "C", "C", "C", "C", "C", "C", "C", "C", "C", "C", "C", "C", "C", "C", "C", "C", "C", "C", "C", "C", "C", "C", "C", "C", "C", "C", "C", "C", "C", "C", "C", "C", "C", "C", "C", "C", "C", "C", "C", "C", "C", "C", "C", "C", "C", "C", "C", "C", "C", "C", "C", "C", "C", "C", "C", "C", "C", "C", "Mo", "Mo", "Mo", "Mo", "Si", "Si", "Si", "Si", "Si", "Si", "Si", "Si", "Mo", "Mo", "Mo", "Mo", "Si", "Si", "Si", "Si", "Si", "Si", "Si", "Si", "Mo", "Mo", "Mo", "Mo", "Si", "Si", "Si", "Si", "Si", "Si", "Si", "Si"], "cartesian_positions_angstrom": [[-7.619, 6.466, -11.578], [1.816, 3.797, -11.57], [-4.461, 5.566, -11.532], [-1.335, 4.683, -11.528], [-0.205, 2.541, -10.565], [-3.925, 7.878, -10.563], [-7.102, 8.773, -10.571], [-3.304, 3.392, -10.439], [0.415, 4.825, -9.575], [-5.866, 6.638, -9.576], [-9.019, 7.504, -9.556], [-2.75, 5.662, -9.465], [-5.324, 8.943, -8.729], [1.562, 2.725, -8.7], [-1.486, 3.515, -8.6], [-4.789, 4.478, -8.573], [-1.272, 5.338, -6.959], [-2.501, 6.244, -6.947], [0.01, 2.656, -6.912], [-6.3, 5.33, -6.903], [-2.521, 2.617, -6.881], [-1.251, 1.877, -6.869], [-3.778, 5.403, -6.871], [-5.038, 6.12, -6.86], [-6.3, 8.954, -6.82], [-7.558, 6.157, -6.813], [1.272, 1.846, -6.808], [-7.555, 9.737, -6.806], [1.262, 4.448, -5.698], [-5.048, 7.122, -5.701], [-8.816, 7.993, -5.675], [-7.549, 7.135, -5.667], [-1.267, 4.45, -5.68], [0.002, 3.6, -5.677], [-2.518, 3.57, -5.66], [-5.025, 3.559, -5.667], [-3.776, 7.97, -5.67], [-6.298, 7.988, -5.662], [-3.764, 4.441, -5.648], [0.0, 0.027, -5.659], [-1.261, 1.792, -4.406], [-0.002, 2.679, -4.412], [-5.036, 6.212, -4.404], [-6.302, 5.328, -4.408], [-1.257, 5.34, -4.405], [1.257, 1.787, -4.4], [-2.519, 2.672, -4.405], [-2.515, 6.226, -4.398], [-3.772, 5.335, -4.391], [-7.55, 6.227, -4.397], [-7.556, 9.794, -4.397], [-6.288, 8.902, -4.399], [-7.553, 7.121, -3.147], [-6.294, 8.011, -3.147], [-2.518, 7.121, -3.147], [-3.777, 4.451, -3.147], [-5.036, 7.121, -3.147], [-3.777, 8.011, -3.147], [-2.518, 3.561, -3.147], [-1.259, 4.451, -3.147], [-7.553, 10.682, -3.147], [-8.812, 8.011, -3.147], [0.0, 3.561, -3.147], [-1.259, 0.89, -3.147], [-6.294, 8.902, -1.888], [-7.553, 6.231, -1.888], [-3.777, 5.341, -1.888], [-2.518, 6.231, -1.888], [-6.294, 5.341, -1.888], [-5.036, 6.231, -1.888], [-1.259, 5.341, -1.888], [-2.518, 2.67, -1.888], [-8.812, 8.902, -1.888], [-7.553, 9.792, -1.888], [-1.259, 1.78, -1.888], [0.0, 2.67, -1.888], [-7.553, 7.121, -0.629], [-6.294, 8.011, -0.629], [-2.518, 7.121, -0.629], [-3.777, 4.451, -0.629], [-5.036, 7.121, -0.629], [-3.777, 8.011, -0.629], [-2.518, 3.561, -0.629], [-1.259, 4.451, -0.629], [-7.553, 10.682, -0.629], [-8.812, 8.011, -0.629], [0.0, 3.561, -0.629], [1.259, 4.451, -0.629], [-6.294, 8.902, 0.629], [-7.553, 6.231, 0.629], [-3.777, 5.341, 0.629], [-2.518, 6.231, 0.629], [-6.294, 5.341, 0.629], [-5.036, 6.231, 0.629], [-1.259, 5.341, 0.629], [-2.518, 2.67, 0.629], [-8.812, 8.902, 0.629], [-7.553, 9.792, 0.629], [-1.259, 1.78, 0.629], [0.0, 2.67, 0.629], [-7.553, 7.121, 1.888], [-6.294, 8.011, 1.888], [-2.518, 7.121, 1.888], [-3.777, 4.451, 1.888], [-5.036, 7.121, 1.888], [-3.777, 8.011, 1.888], [-2.518, 3.561, 1.888], [-1.259, 4.451, 1.888], [-7.553, 10.682, 1.888], [-8.812, 8.011, 1.888], [0.0, 3.561, 1.888], [1.259, 4.451, 1.888], [-6.294, 8.902, 3.147], [-7.553, 6.231, 3.147], [-3.777, 5.341, 3.147], [-2.518, 6.231, 3.147], [-6.294, 5.341, 3.147], [-5.036, 6.231, 3.147], [-1.259, 5.341, 3.147], [-2.518, 2.67, 3.147], [-8.812, 8.902, 3.147], [-7.553, 9.792, 3.147], [-1.259, 1.78, 3.147], [0.0, 2.67, 3.147], [-3.78, 8.017, 4.395], [-5.03, 7.123, 4.399], [-5.033, 3.564, 4.396], [-8.812, 8.013, 4.408], [1.263, 4.454, 4.405], [0.004, 3.556, 4.406], [2.517, 3.558, 4.409], [-3.772, 4.449, 4.402], [-7.552, 7.129, 4.398], [-6.291, 8.014, 4.413], [-2.521, 3.545, 4.42], [-1.261, 4.435, 4.406], [1.256, 1.788, 5.66], [0.013, 2.664, 5.671], [-2.52, 6.217, 5.659], [-6.289, 5.373, 5.662], [-7.565, 9.791, 5.678], [-6.3, 8.942, 5.674], [-5.034, 6.224, 5.679], [-1.245, 1.779, 5.686], [-3.767, 5.358, 5.686], [-2.515, 2.632, 5.689], [-7.551, 6.228, 5.692], [-1.27, 5.348, 5.701], [-5.022, 3.625, 6.808], [-3.774, 4.39, 6.825], [-3.763, 7.965, 6.826], [-5.027, 7.214, 6.817], [-7.545, 7.238, 6.844], [-1.26, 4.348, 6.874], [-8.811, 7.95, 6.876], [0.01, 3.612, 6.897], [-6.286, 8.03, 6.911], [-2.52, 3.568, 6.929], [2.505, 3.543, 6.956], [-1.239, 0.896, 6.968], [-7.802, 8.885, 8.576], [-1.034, 2.73, 8.612], [-4.094, 3.53, 8.717], [-4.744, 7.993, 8.74], [0.224, 0.584, 9.478], [-3.582, 5.868, 9.57], [-0.426, 4.987, 9.585], [-6.721, 6.738, 9.594], [0.78, 2.857, 10.446], [-5.495, 4.603, 10.588], [-2.319, 3.71, 10.578], [-6.154, 9.057, 10.572], [-1.189, 1.562, 11.538], [-8.132, 7.801, 11.543], [-1.82, 6.013, 11.584], [-4.973, 6.905, 11.59], [-6.965, 5.651, 12.552], [-7.6, 10.103, 12.526], [-0.643, 3.859, 12.538], [-3.805, 4.752, 12.56], [-6.428, 7.928, 13.516], [0.515, 1.686, 13.511], [-2.621, 2.575, 13.517], [-3.269, 7.032, 13.529], [-5.256, 5.764, 14.521], [-8.404, 6.654, 14.517], [1.053, 3.977, 14.514], [-2.093, 4.868, 14.512], [-4.731, 8.062, 15.517], [-7.868, 8.951, 15.521], [-0.924, 2.71, 15.518], [-4.082, 3.606, 15.506], [-6.71, 6.776, 16.495], [0.247, 0.531, 16.507], [-0.387, 4.986, 16.484], [-3.547, 5.886, 16.475]]}, "structure_relaxed_in_r2scan": {"lattice_angstrom": [[2.518, 3.561, 0.0], [-10.071, 7.121, 0.0], [5.363, -2.545, 29.014]], "species": ["Mo", "Mo", "Mo", "Mo", "Si", "Si", "Si", "Si", "Si", "Si", "Si", "Si", "Mo", "Mo", "Mo", "Mo", "C", "C", "C", "C", "C", "C", "C", "C", "C", "C", "C", "C", "C", "C", "C", "C", "C", "C", "C", "C", "C", "C", "C", "C", "C", "C", "C", "C", "C", "C", "C", "C", "C", "C", "C", "C", "C", "C", "C", "C", "C", "C", "C", "C", "C", "C", "C", "C", "C", "C", "C", "C", "C", "C", "C", "C", "C", "C", "C", "C", "C", "C", "C", "C", "C", "C", "C", "C", "C", "C", "C", "C", "C", "C", "C", "C", "C", "C", "C", "C", "C", "C", "C", "C", "C", "C", "C", "C", "C", "C", "C", "C", "C", "C", "C", "C", "C", "C", "C", "C", "C", "C", "C", "C", "C", "C", "C", "C", "C", "C", "C", "C", "C", "C", "C", "C", "C", "C", "C", "C", "C", "C", "C", "C", "C", "C", "C", "C", "C", "C", "C", "C", "C", "C", "C", "C", "C", "C", "C", "C", "C", "C", "C", "C", "Mo", "Mo", "Mo", "Mo", "Si", "Si", "Si", "Si", "Si", "Si", "Si", "Si", "Mo", "Mo", "Mo", "Mo", "Si", "Si", "Si", "Si", "Si", "Si", "Si", "Si", "Mo", "Mo", "Mo", "Mo", "Si", "Si", "Si", "Si", "Si", "Si", "Si", "Si"], "cartesian_positions_angstrom": [[-7.684, 6.387, -11.581], [1.792, 3.708, -11.576], [-4.516, 5.468, -11.56], [-1.398, 4.603, -11.521], [-0.192, 2.432, -10.582], [-3.987, 7.75, -10.593], [-7.135, 8.709, -10.537], [-3.39, 3.36, -10.44], [0.309, 4.838, -9.667], [-6.01, 6.576, -9.671], [-8.992, 7.458, -9.493], [-2.814, 5.626, -9.438], [-5.338, 8.759, -8.714], [1.515, 2.81, -8.683], [-1.426, 3.391, -8.597], [-4.872, 4.5, -8.579], [-1.273, 5.351, -6.972], [-2.507, 6.239, -6.956], [0.003, 2.669, -6.893], [-6.291, 5.352, -6.885], [-2.516, 2.631, -6.891], [-1.256, 1.854, -6.887], [-3.798, 5.393, -6.88], [-5.042, 6.167, -6.85], [-6.296, 8.952, -6.823], [-7.549, 6.165, -6.811], [1.268, 1.827, -6.821], [-7.558, 9.725, -6.805], [1.262, 4.446, -5.695], [-5.04, 7.143, -5.687], [-8.82, 7.986, -5.685], [-7.546, 7.136, -5.682], [-1.27, 4.462, -5.688], [-0.003, 3.602, -5.685], [-2.522, 3.57, -5.672], [-5.025, 3.561, -5.677], [-3.77, 7.981, -5.665], [-6.291, 7.997, -5.656], [-3.772, 4.447, -5.667], [-0.006, 0.018, -5.662], [-1.254, 1.798, -4.414], [0.007, 2.682, -4.416], [-5.033, 6.223, -4.408], [-6.294, 5.336, -4.408], [-1.266, 5.347, -4.408], [1.259, 1.781, -4.405], [-2.521, 2.671, -4.408], [-2.518, 6.235, -4.41], [-3.773, 5.341, -4.403], [-7.55, 6.228, -4.4], [-7.557, 9.791, -4.399], [-6.293, 8.904, -4.397], [-7.553, 7.121, -3.147], [-6.294, 8.011, -3.147], [-2.518, 7.121, -3.147], [-3.777, 4.451, -3.147], [-5.036, 7.121, -3.147], [-3.777, 8.011, -3.147], [-2.518, 3.561, -3.147], [-1.259, 4.451, -3.147], [-7.553, 10.682, -3.147], [-8.812, 8.011, -3.147], [0.0, 3.561, -3.147], [-1.259, 0.89, -3.147], [-6.294, 8.902, -1.888], [-7.553, 6.231, -1.888], [-3.777, 5.341, -1.888], [-2.518, 6.231, -1.888], [-6.294, 5.341, -1.888], [-5.036, 6.231, -1.888], [-1.259, 5.341, -1.888], [-2.518, 2.67, -1.888], [-8.812, 8.902, -1.888], [-7.553, 9.792, -1.888], [-1.259, 1.78, -1.888], [0.0, 2.67, -1.888], [-7.553, 7.121, -0.629], [-6.294, 8.011, -0.629], [-2.518, 7.121, -0.629], [-3.777, 4.451, -0.629], [-5.036, 7.121, -0.629], [-3.777, 8.011, -0.629], [-2.518, 3.561, -0.629], [-1.259, 4.451, -0.629], [-7.553, 10.682, -0.629], [-8.812, 8.011, -0.629], [0.0, 3.561, -0.629], [1.259, 4.451, -0.629], [-6.294, 8.902, 0.629], [-7.553, 6.231, 0.629], [-3.777, 5.341, 0.629], [-2.518, 6.231, 0.629], [-6.294, 5.341, 0.629], [-5.036, 6.231, 0.629], [-1.259, 5.341, 0.629], [-2.518, 2.67, 0.629], [-8.812, 8.902, 0.629], [-7.553, 9.792, 0.629], [-1.259, 1.78, 0.629], [0.0, 2.67, 0.629], [-7.553, 7.121, 1.888], [-6.294, 8.011, 1.888], [-2.518, 7.121, 1.888], [-3.777, 4.451, 1.888], [-5.036, 7.121, 1.888], [-3.777, 8.011, 1.888], [-2.518, 3.561, 1.888], [-1.259, 4.451, 1.888], [-7.553, 10.682, 1.888], [-8.812, 8.011, 1.888], [0.0, 3.561, 1.888], [1.259, 4.451, 1.888], [-6.294, 8.902, 3.147], [-7.553, 6.231, 3.147], [-3.777, 5.341, 3.147], [-2.518, 6.231, 3.147], [-6.294, 5.341, 3.147], [-5.036, 6.231, 3.147], [-1.259, 5.341, 3.147], [-2.518, 2.67, 3.147], [-8.812, 8.902, 3.147], [-7.553, 9.792, 3.147], [-1.259, 1.78, 3.147], [0.0, 2.67, 3.147], [-3.776, 8.012, 4.4], [-5.038, 7.129, 4.396], [-5.032, 3.56, 4.4], [-8.815, 8.005, 4.4], [1.254, 4.452, 4.414], [0.002, 3.554, 4.411], [2.506, 3.565, 4.405], [-3.778, 4.45, 4.405], [-7.55, 7.131, 4.406], [-6.292, 8.022, 4.412], [-2.518, 3.558, 4.41], [-1.255, 4.44, 4.419], [1.256, 1.784, 5.662], [0.007, 2.662, 5.679], [-2.515, 6.215, 5.665], [-6.297, 5.361, 5.657], [-7.567, 9.799, 5.672], [-6.304, 8.938, 5.669], [-5.041, 6.222, 5.68], [-1.25, 1.778, 5.692], [-3.771, 5.367, 5.684], [-2.518, 2.638, 5.679], [-7.55, 6.214, 5.687], [-1.263, 5.351, 5.7], [-5.03, 3.631, 6.806], [-3.784, 4.406, 6.821], [-3.774, 7.964, 6.823], [-5.039, 7.188, 6.812], [-7.547, 7.188, 6.851], [-1.265, 4.382, 6.891], [-8.79, 7.962, 6.878], [-0.004, 3.606, 6.894], [-6.297, 8.002, 6.886], [-2.521, 3.562, 6.894], [2.509, 3.555, 6.955], [-1.243, 0.882, 6.971], [-7.716, 8.855, 8.579], [-1.092, 2.841, 8.598], [-4.033, 3.424, 8.684], [-4.734, 8.157, 8.714], [0.296, 0.607, 9.437], [-3.596, 5.896, 9.493], [-0.31, 4.955, 9.667], [-6.578, 6.778, 9.671], [0.872, 2.872, 10.44], [-5.453, 4.645, 10.537], [-2.326, 3.8, 10.583], [-6.084, 9.165, 10.593], [-1.12, 1.629, 11.522], [-8.073, 7.886, 11.56], [-1.792, 6.085, 11.576], [-4.904, 6.967, 11.581], [-6.898, 5.722, 12.558], [-7.549, 10.188, 12.514], [-0.588, 3.927, 12.527], [-3.774, 4.83, 12.544], [-6.36, 8.007, 13.508], [0.581, 1.759, 13.514], [-2.569, 2.651, 13.486], [-3.206, 7.105, 13.529], [-5.194, 5.854, 14.519], [-8.334, 6.741, 14.516], [1.108, 4.067, 14.498], [-2.032, 4.955, 14.495], [-4.657, 8.157, 15.528], [-7.807, 9.049, 15.5], [-0.866, 2.801, 15.506], [-4.021, 3.703, 15.486], [-6.638, 6.881, 16.487], [0.323, 0.62, 16.5], [-0.328, 5.086, 16.456], [-3.452, 5.978, 16.47]]}}, {"contact_face": "(101)", "contact_strains_percent": [3.2, -3.7], "area_angstrom2": 53.8, "formula": "C180Mo20Si36", "electron_barrier_eV": 4.39, "hole_barrier_eV": 0.91, "interface_energy_J_per_m2": 4.89, "k_mesh": [4, 4, 1], "largest_force_eV_per_angstrom": 0.264, "relaxation_settled": true, "thickest_mixed_layer_angstrom": 0.0, "contact_atoms": 56, "contact_atoms_over_3.6_angstrom_from_the_semiconductors": 36, "structure_from_the_learned_potential": {"lattice_angstrom": [[5.035, 3.561, 0.0], [-5.035, 7.121, 0.0], [3.153, 0.674, 33.493]], "species": ["Si", "Si", "Si", "Si", "Si", "Si", "Si", "Si", "Mo", "Mo", "Mo", "Mo", "Si", "Si", "C", "C", "C", "C", "C", "C", "C", "C", "C", "C", "C", "C", "C", "C", "C", "C", "C", "C", "C", "C", "C", "C", "C", "C", "C", "C", "C", "C", "C", "C", "C", "C", "C", "C", "C", "C", "C", "C", "C", "C", "C", "C", "C", "C", "C", "C", "C", "C", "C", "C", "C", "C", "C", "C", "C", "C", "C", "C", "C", "C", "C", "C", "C", "C", "C", "C", "C", "C", "C", "C", "C", "C", "C", "C", "C", "C", "C", "C", "C", "C", "C", "C", "C", "C", "C", "C", "C", "C", "C", "C", "C", "C", "C", "C", "C", "C", "C", "C", "C", "C", "C", "C", "C", "C", "C", "C", "C", "C", "C", "C", "C", "C", "C", "C", "C", "C", "C", "C", "C", "C", "C", "C", "C", "C", "C", "C", "C", "C", "C", "C", "C", "C", "C", "C", "C", "C", "C", "C", "C", "C", "C", "C", "C", "C", "C", "C", "C", "C", "C", "C", "C", "C", "C", "C", "C", "C", "C", "C", "C", "C", "C", "C", "C", "C", "C", "C", "C", "C", "C", "C", "C", "C", "C", "C", "C", "C", "C", "C", "C", "C", "Si", "Si", "Mo", "Mo", "Mo", "Mo", "Si", "Si", "Si", "Si", "Si", "Si", "Si", "Si", "Mo", "Mo", "Mo", "Mo", "Si", "Si", "Si", "Si", "Si", "Si", "Si", "Si", "Mo", "Mo", "Mo", "Mo", "Si", "Si", "Si", "Si", "Si", "Si", "Si", "Si", "Mo", "Mo", "Mo", "Mo"], "cartesian_positions_angstrom": [[-0.229, 2.671, -12.154], [2.238, 4.452, -12.147], [1.054, 8.9, -12.144], [-1.523, 7.081, -12.085], [2.531, 6.955, -11.244], [-1.506, 9.52, -11.13], [-3.754, 7.886, -11.108], [-0.107, 5.073, -11.069], [3.87, 4.834, -10.378], [0.067, 7.503, -10.162], [-2.395, 5.704, -10.085], [1.345, 3.114, -10.018], [0.285, 9.85, -9.684], [1.822, 5.773, -9.384], [-2.507, 7.154, -8.257], [-1.31, 4.394, -8.265], [0.0, 3.61, -8.217], [-1.211, 7.925, -8.18], [3.747, 4.435, -8.166], [0.011, 0.09, -8.146], [1.294, 0.917, -8.146], [2.475, 7.091, -8.126], [1.27, 4.429, -8.124], [1.243, 7.96, -8.12], [2.506, 3.579, -8.122], [0.004, 7.142, -8.073], [-1.283, 5.322, -6.974], [-1.246, 8.924, -6.969], [-0.001, 2.678, -6.96], [-2.519, 6.234, -6.95], [1.272, 1.804, -6.94], [-3.774, 5.379, -6.94], [-1.262, 1.8, -6.939], [2.526, 2.66, -6.929], [-0.009, 6.182, -6.922], [0.008, 9.808, -6.915], [1.254, 5.338, -6.873], [2.514, 6.222, -6.87], [-1.259, 8.013, -5.679], [-1.267, 4.454, -5.674], [-0.004, 3.567, -5.677], [-3.776, 8.022, -5.663], [-2.519, 7.127, -5.681], [1.251, 8.016, -5.663], [-0.009, 7.116, -5.666], [2.533, 3.56, -5.659], [0.003, 0.009, -5.658], [3.784, 4.464, -5.664], [2.511, 7.128, -5.65], [1.262, 4.438, -5.643], [-1.258, 8.904, -4.409], [1.257, 1.785, -4.404], [-1.256, 5.345, -4.407], [-0.003, 2.677, -4.415], [1.259, 8.908, -4.406], [2.519, 2.671, -4.404], [-2.514, 6.235, -4.413], [-1.258, 1.785, -4.401], [0.002, 6.234, -4.405], [0.001, 9.795, -4.405], [1.261, 5.34, -4.395], [2.517, 6.238, -4.397], [-2.518, 7.121, -3.147], [1.259, 8.011, -3.147], [2.518, 3.561, -3.147], [-3.777, 8.011, -3.147], [0.0, 3.561, -3.147], [3.777, 4.451, -3.147], [0.0, 7.121, -3.147], [-1.259, 4.451, -3.147], [0.0, 0.0, -3.147], [-1.259, 8.011, -3.147], [-2.518, 3.561, -3.147], [1.259, 4.451, -3.147], [-1.259, 8.902, -1.888], [-2.518, 6.231, -1.888], [3.777, 5.341, -1.888], [2.518, 2.67, -1.888], [1.259, 5.341, -1.888], [0.0, 2.67, -1.888], [-3.777, 5.341, -1.888], [0.0, 6.231, -1.888], [1.259, 1.78, -1.888], [0.0, 9.792, -1.888], [-1.259, 5.341, -1.888], [2.518, 6.231, -1.888], [0.0, 0.0, -0.629], [-1.259, 8.011, -0.629], [0.0, 3.561, -0.629], [3.777, 4.451, -0.629], [-2.518, 3.561, -0.629], [1.259, 4.451, -0.629], [-2.518, 7.121, -0.629], [1.259, 8.011, -0.629], [2.518, 3.561, -0.629], [1.259, 0.89, -0.629], [0.0, 7.121, -0.629], [-1.259, 4.451, -0.629], [1.259, 1.78, 0.629], [0.0, 9.792, 0.629], [1.259, 5.341, 0.629], [0.0, 2.67, 0.629], [-1.259, 5.341, 0.629], [2.518, 6.231, 0.629], [-1.259, 8.902, 0.629], [-2.518, 6.231, 0.629], [-1.259, 1.78, 0.629], [2.518, 2.67, 0.629], [-3.777, 5.341, 0.629], [0.0, 6.231, 0.629], [2.518, 3.561, 1.888], [1.259, 0.89, 1.888], [-2.518, 3.561, 1.888], [1.259, 4.451, 1.888], [0.0, 7.121, 1.888], [-1.259, 4.451, 1.888], [0.0, 0.0, 1.888], [-1.259, 8.011, 1.888], [0.0, 3.561, 1.888], [3.777, 4.451, 1.888], [-2.518, 7.121, 1.888], [1.259, 8.011, 1.888], [-1.259, 1.78, 3.147], [2.518, 2.67, 3.147], [-1.259, 5.341, 3.147], [2.518, 6.231, 3.147], [-3.777, 5.341, 3.147], [0.0, 6.231, 3.147], [1.259, 1.78, 3.147], [0.0, 9.792, 3.147], [1.259, 5.341, 3.147], [0.0, 2.67, 3.147], [-1.259, 8.902, 3.147], [-2.518, 6.231, 3.147], [-0.0, 3.564, 4.4], [-1.26, 4.456, 4.403], [3.776, 4.452, 4.4], [-2.518, 3.565, 4.399], [-2.526, 7.121, 4.406], [-3.78, 8.014, 4.406], [2.519, 3.559, 4.407], [-0.006, 7.122, 4.405], [-0.002, -0.001, 4.404], [1.255, 8.009, 4.402], [1.261, 4.449, 4.403], [-1.267, 8.008, 4.407], [-0.002, 2.675, 5.651], [-1.26, 1.782, 5.648], [-1.265, 5.344, 5.663], [1.26, 1.784, 5.662], [2.515, 6.235, 5.658], [-0.002, 6.228, 5.661], [-2.527, 6.229, 5.666], [-3.784, 5.336, 5.659], [1.261, 5.342, 5.662], [2.52, 2.669, 5.672], [-0.0, 9.792, 5.667], [-1.26, 8.899, 5.668], [3.776, 4.453, 6.9], [-0.0, 3.582, 6.896], [-1.269, 4.459, 6.918], [1.249, 8.003, 6.912], [-3.765, 8.02, 6.923], [-0.009, 7.114, 6.919], [-2.524, 3.563, 6.918], [0.004, 0.008, 6.923], [1.262, 4.461, 6.931], [2.52, 3.567, 6.932], [-2.518, 7.12, 6.936], [-1.264, 8.012, 6.938], [0.002, 2.679, 8.124], [-1.253, 1.792, 8.126], [1.248, 8.885, 8.167], [1.261, 1.835, 8.175], [-1.276, 5.36, 8.185], [-0.012, 6.201, 8.188], [2.527, 6.224, 8.193], [0.001, 9.76, 8.197], [-1.254, 8.903, 8.209], [-2.539, 6.216, 8.229], [1.269, 5.34, 8.22], [2.539, 2.688, 8.227], [-3.777, 7.992, 9.324], [-1.248, 4.438, 9.375], [-0.012, 3.582, 9.379], [0.016, 0.056, 9.377], [3.816, 4.485, 9.386], [-0.031, 7.084, 9.396], [1.241, 7.927, 9.399], [-2.492, 3.585, 9.426], [-2.56, 7.211, 9.437], [1.255, 4.405, 9.474], [-1.261, 7.979, 9.513], [2.564, 3.618, 9.521], [-0.575, 2.244, 10.646], [0.973, 8.843, 10.943], [-0.088, 4.906, 11.27], [-1.385, 9.426, 11.342], [-3.848, 7.636, 11.415], [2.414, 6.742, 11.644], [1.357, 2.944, 12.325], [-0.036, 7.252, 12.361], [-2.273, 5.617, 12.382], [3.753, 4.617, 12.5], [-2.264, 8.056, 13.343], [0.197, 9.798, 13.395], [-0.985, 3.564, 13.405], [1.475, 5.344, 13.414], [0.427, 1.517, 14.375], [-0.821, 5.96, 14.398], [2.929, 3.288, 14.421], [1.669, 7.775, 14.426], [-3.169, 6.603, 15.376], [0.611, 3.925, 15.398], [-0.651, 8.382, 15.391], [3.129, 5.71, 15.393], [-1.768, 4.608, 16.377], [2.01, 1.928, 16.378], [0.765, 6.395, 16.382], [4.535, 3.718, 16.377], [-0.316, 2.563, 17.375], [-1.574, 7.009, 17.364], [2.202, 4.343, 17.375], [0.942, 8.799, 17.385], [-3.901, 7.64, 18.372], [-0.132, 4.97, 18.374], [-1.397, 9.414, 18.369], [2.394, 6.76, 18.372], [-2.5, 5.644, 19.372], [1.275, 2.977, 19.357], [0.019, 7.428, 19.356], [3.792, 4.763, 19.352], [-1.059, 3.609, 20.374], [-2.3, 8.031, 20.323], [1.474, 5.399, 20.328], [0.189, 9.848, 20.352]]}, "structure_relaxed_in_r2scan": {"lattice_angstrom": [[5.035, 3.561, 0.0], [-5.035, 7.121, 0.0], [3.284, 0.356, 33.522]], "species": ["Si", "Si", "Si", "Si", "Si", "Si", "Si", "Si", "Mo", "Mo", "Mo", "Mo", "Si", "Si", "C", "C", "C", "C", "C", "C", "C", "C", "C", "C", "C", "C", "C", "C", "C", "C", "C", "C", "C", "C", "C", "C", "C", "C", "C", "C", "C", "C", "C", "C", "C", "C", "C", "C", "C", "C", "C", "C", "C", "C", "C", "C", "C", "C", "C", "C", "C", "C", "C", "C", "C", "C", "C", "C", "C", "C", "C", "C", "C", "C", "C", "C", "C", "C", "C", "C", "C", "C", "C", "C", "C", "C", "C", "C", "C", "C", "C", "C", "C", "C", "C", "C", "C", "C", "C", "C", "C", "C", "C", "C", "C", "C", "C", "C", "C", "C", "C", "C", "C", "C", "C", "C", "C", "C", "C", "C", "C", "C", "C", "C", "C", "C", "C", "C", "C", "C", "C", "C", "C", "C", "C", "C", "C", "C", "C", "C", "C", "C", "C", "C", "C", "C", "C", "C", "C", "C", "C", "C", "C", "C", "C", "C", "C", "C", "C", "C", "C", "C", "C", "C", "C", "C", "C", "C", "C", "C", "C", "C", "C", "C", "C", "C", "C", "C", "C", "C", "C", "C", "C", "C", "C", "C", "C", "C", "C", "C", "C", "C", "C", "C", "Si", "Si", "Mo", "Mo", "Mo", "Mo", "Si", "Si", "Si", "Si", "Si", "Si", "Si", "Si", "Mo", "Mo", "Mo", "Mo", "Si", "Si", "Si", "Si", "Si", "Si", "Si", "Si", "Mo", "Mo", "Mo", "Mo", "Si", "Si", "Si", "Si", "Si", "Si", "Si", "Si", "Mo", "Mo", "Mo", "Mo"], "cartesian_positions_angstrom": [[-0.253, 2.852, -12.175], [2.208, 4.584, -12.136], [1.011, 9.045, -12.208], [-1.582, 7.223, -12.103], [2.486, 7.032, -11.27], [-1.516, 9.646, -11.158], [-3.778, 7.972, -11.099], [-0.156, 5.18, -11.095], [3.855, 5.028, -10.388], [0.081, 7.597, -10.168], [-2.432, 5.714, -10.059], [1.341, 3.195, -10.037], [0.236, 9.964, -9.701], [1.74, 5.828, -9.406], [-2.506, 7.144, -8.219], [-1.321, 4.412, -8.271], [-0.018, 3.6, -8.218], [-1.222, 7.93, -8.16], [3.749, 4.425, -8.186], [0.025, 0.089, -8.111], [1.301, 0.897, -8.095], [2.473, 7.094, -8.115], [1.264, 4.42, -8.145], [1.242, 7.983, -8.119], [2.506, 3.582, -8.116], [0.003, 7.153, -8.077], [-1.279, 5.318, -6.967], [-1.246, 8.927, -6.966], [-0.01, 2.68, -6.962], [-2.512, 6.233, -6.94], [1.268, 1.813, -6.93], [-3.775, 5.378, -6.936], [-1.268, 1.798, -6.941], [2.52, 2.661, -6.931], [-0.006, 6.178, -6.936], [0.011, 9.811, -6.908], [1.256, 5.339, -6.877], [2.512, 6.224, -6.881], [-1.252, 8.012, -5.68], [-1.263, 4.447, -5.674], [-0.002, 3.562, -5.67], [-3.774, 8.02, -5.658], [-2.513, 7.129, -5.675], [1.258, 8.013, -5.67], [-0.002, 7.119, -5.67], [2.53, 3.562, -5.662], [0.005, 0.008, -5.656], [3.782, 4.457, -5.669], [2.516, 7.123, -5.644], [1.261, 4.437, -5.654], [-1.256, 8.904, -4.411], [1.26, 1.784, -4.404], [-1.255, 5.344, -4.41], [-0.004, 2.668, -4.409], [1.258, 8.904, -4.409], [2.52, 2.671, -4.407], [-2.513, 6.231, -4.411], [-1.258, 1.779, -4.405], [0.003, 6.231, -4.41], [0.002, 9.795, -4.404], [1.261, 5.341, -4.398], [2.521, 6.231, -4.396], [-2.518, 7.121, -3.147], [1.259, 8.011, -3.147], [2.518, 3.561, -3.147], [-3.777, 8.011, -3.147], [0.0, 3.561, -3.147], [3.777, 4.451, -3.147], [0.0, 7.121, -3.147], [-1.259, 4.451, -3.147], [0.0, 0.0, -3.147], [-1.259, 8.011, -3.147], [-2.518, 3.561, -3.147], [1.259, 4.451, -3.147], [-1.259, 8.902, -1.888], [-2.518, 6.231, -1.888], [3.777, 5.341, -1.888], [2.518, 2.67, -1.888], [1.259, 5.341, -1.888], [0.0, 2.67, -1.888], [-3.777, 5.341, -1.888], [0.0, 6.231, -1.888], [1.259, 1.78, -1.888], [0.0, 9.792, -1.888], [-1.259, 5.341, -1.888], [2.518, 6.231, -1.888], [0.0, 0.0, -0.629], [-1.259, 8.011, -0.629], [0.0, 3.561, -0.629], [3.777, 4.451, -0.629], [-2.518, 3.561, -0.629], [1.259, 4.451, -0.629], [-2.518, 7.121, -0.629], [1.259, 8.011, -0.629], [2.518, 3.561, -0.629], [1.259, 0.89, -0.629], [0.0, 7.121, -0.629], [-1.259, 4.451, -0.629], [1.259, 1.78, 0.629], [0.0, 9.792, 0.629], [1.259, 5.341, 0.629], [0.0, 2.67, 0.629], [-1.259, 5.341, 0.629], [2.518, 6.231, 0.629], [-1.259, 8.902, 0.629], [-2.518, 6.231, 0.629], [-1.259, 1.78, 0.629], [2.518, 2.67, 0.629], [-3.777, 5.341, 0.629], [0.0, 6.231, 0.629], [2.518, 3.561, 1.888], [1.259, 0.89, 1.888], [-2.518, 3.561, 1.888], [1.259, 4.451, 1.888], [0.0, 7.121, 1.888], [-1.259, 4.451, 1.888], [0.0, 0.0, 1.888], [-1.259, 8.011, 1.888], [0.0, 3.561, 1.888], [3.777, 4.451, 1.888], [-2.518, 7.121, 1.888], [1.259, 8.011, 1.888], [-1.259, 1.78, 3.147], [2.518, 2.67, 3.147], [-1.259, 5.341, 3.147], [2.518, 6.231, 3.147], [-3.777, 5.341, 3.147], [0.0, 6.231, 3.147], [1.259, 1.78, 3.147], [0.0, 9.792, 3.147], [1.259, 5.341, 3.147], [0.0, 2.67, 3.147], [-1.259, 8.902, 3.147], [-2.518, 6.231, 3.147], [0.005, 3.566, 4.402], [-1.258, 4.453, 4.408], [3.779, 4.453, 4.403], [-2.517, 3.563, 4.403], [-2.518, 7.125, 4.407], [-3.775, 8.015, 4.41], [2.523, 3.56, 4.408], [0.002, 7.12, 4.406], [0.001, 0.002, 4.405], [1.259, 8.013, 4.405], [1.266, 4.452, 4.408], [-1.257, 8.012, 4.41], [0.002, 2.676, 5.656], [-1.255, 1.783, 5.654], [-1.262, 5.345, 5.667], [1.263, 1.788, 5.668], [2.522, 6.235, 5.662], [0.0, 6.231, 5.668], [-2.52, 6.234, 5.67], [-3.776, 5.34, 5.663], [1.266, 5.348, 5.667], [2.524, 2.673, 5.673], [0.006, 9.796, 5.669], [-1.254, 8.905, 5.67], [3.78, 4.45, 6.9], [0.002, 3.577, 6.915], [-1.266, 4.454, 6.921], [1.256, 7.999, 6.911], [-3.768, 8.017, 6.926], [-0.006, 7.116, 6.924], [-2.517, 3.556, 6.928], [0.006, 0.005, 6.931], [1.263, 4.456, 6.93], [2.522, 3.568, 6.938], [-2.52, 7.122, 6.943], [-1.264, 8.009, 6.935], [-0.002, 2.671, 8.136], [-1.259, 1.787, 8.137], [1.245, 8.876, 8.164], [1.261, 1.833, 8.193], [-1.269, 5.353, 8.191], [-0.016, 6.198, 8.19], [2.522, 6.216, 8.199], [0.0, 9.755, 8.194], [-1.264, 8.901, 8.202], [-2.538, 6.205, 8.226], [1.264, 5.336, 8.223], [2.535, 2.691, 8.227], [-3.785, 7.98, 9.334], [-1.254, 4.434, 9.374], [-0.011, 3.596, 9.404], [0.01, 0.032, 9.375], [3.816, 4.482, 9.373], [-0.049, 7.109, 9.365], [1.228, 7.921, 9.371], [-2.494, 3.588, 9.444], [-2.56, 7.203, 9.419], [1.271, 4.416, 9.477], [-1.278, 7.99, 9.479], [2.573, 3.604, 9.528], [-0.493, 2.189, 10.659], [1.013, 8.746, 10.952], [-0.089, 4.842, 11.288], [-1.353, 9.434, 11.316], [-3.864, 7.548, 11.428], [2.435, 6.566, 11.65], [1.406, 2.85, 12.351], [-0.004, 7.183, 12.362], [-2.274, 5.508, 12.418], [3.801, 4.56, 12.53], [-2.202, 7.93, 13.362], [0.243, 9.668, 13.468], [-0.954, 3.451, 13.395], [1.506, 5.182, 13.433], [0.499, 1.389, 14.396], [-0.776, 5.844, 14.412], [2.977, 3.154, 14.443], [1.722, 7.643, 14.425], [-3.11, 6.476, 15.398], [0.651, 3.797, 15.415], [-0.597, 8.239, 15.408], [3.179, 5.584, 15.399], [-1.71, 4.461, 16.387], [2.078, 1.786, 16.407], [0.827, 6.246, 16.404], [4.603, 3.574, 16.389], [-0.249, 2.414, 17.391], [-1.508, 6.861, 17.38], [2.269, 4.195, 17.39], [1.01, 8.649, 17.402], [-3.823, 7.489, 18.394], [-0.066, 4.816, 18.392], [-1.325, 9.265, 18.378], [2.459, 6.603, 18.374], [-2.424, 5.474, 19.384], [1.358, 2.806, 19.381], [0.098, 7.271, 19.374], [3.886, 4.593, 19.366], [-0.997, 3.44, 20.385], [-2.221, 7.868, 20.357], [1.559, 5.235, 20.338], [0.277, 9.666, 20.369]]}}, {"contact_face": "(001)", "contact_strains_percent": [5.5, -0.5], "area_angstrom2": 53.8, "formula": "C181Mo15Si38", "electron_barrier_eV": 4.24, "hole_barrier_eV": 1.05, "interface_energy_J_per_m2": 4.86, "rough_electron_barriers_at_the_semiconductors_upper_and_lower_faces_from_the_field_in_its_middle_eV": [4.51, 3.98], "k_mesh": [4, 4, 1], "largest_force_eV_per_angstrom": 0.188, "relaxation_settled": true, "thickest_mixed_layer_angstrom": 0.3, "contact_atoms": 53, "contact_atoms_over_3.6_angstrom_from_the_semiconductors": 35, "structure_from_the_learned_potential": {"lattice_angstrom": [[0.0, 7.121, 0.0], [-7.553, 0.0, 0.0], [1.655, 0.32, 34.496]], "species": ["Mo", "Mo", "Mo", "Mo", "Mo", "Si", "Si", "Si", "Si", "Si", "C", "Si", "Si", "Si", "Si", "C", "C", "C", "C", "C", "C", "C", "C", "C", "C", "C", "C", "C", "C", "C", "C", "C", "C", "C", "C", "C", "C", "C", "C", "C", "C", "C", "C", "C", "C", "C", "C", "C", "C", "C", "C", "C", "C", "C", "C", "C", "C", "C", "C", "C", "C", "C", "C", "C", "C", "C", "C", "C", "C", "C", "C", "C", "C", "C", "C", "C", "C", "C", "C", "C", "C", "C", "C", "C", "C", "C", "C", "C", "C", "C", "C", "C", "C", "C", "C", "C", "C", "C", "C", "C", "C", "C", "C", "C", "C", "C", "C", "C", "C", "C", "C", "C", "C", "C", "C", "C", "C", "C", "C", "C", "C", "C", "C", "C", "C", "C", "C", "C", "C", "C", "C", "C", "C", "C", "C", "C", "C", "C", "C", "C", "C", "C", "C", "C", "C", "C", "C", "C", "C", "C", "C", "C", "C", "C", "C", "C", "C", "C", "C", "C", "C", "C", "C", "C", "C", "C", "C", "C", "C", "C", "C", "C", "C", "C", "C", "C", "C", "C", "C", "C", "C", "C", "C", "C", "C", "C", "C", "C", "C", "C", "C", "C", "C", "C", "C", "Si", "Si", "Si", "Si", "Si", "Si", "Si", "Si", "Si", "Mo", "Mo", "Mo", "Mo", "Mo", "Si", "Si", "Si", "Si", "Si", "Si", "Si", "Si", "Si", "Si", "Mo", "Mo", "Mo", "Mo", "Mo", "Si", "Si", "Si", "Si", "Si", "Si", "Si", "Si", "Si", "Si"], "cartesian_positions_angstrom": [[-0.291, 5.092, -12.835], [-1.824, 0.847, -12.844], [-3.306, 3.714, -12.831], [-6.303, 2.268, -12.764], [-4.804, 6.583, -12.76], [-2.599, 5.816, -11.6], [-5.508, 4.435, -11.538], [-4.03, 1.618, -11.543], [-0.982, 2.85, -11.504], [-7.316, 0.178, -11.414], [-7.527, 6.52, -9.632], [-5.821, 5.693, -9.534], [-1.731, 5.809, -9.494], [-0.111, 2.07, -9.378], [-3.82, 2.412, -9.335], [-5.09, 0.026, -8.275], [-2.45, 0.037, -8.241], [-3.777, 0.859, -8.245], [-1.33, 4.4, -8.237], [-0.016, 3.561, -8.219], [-6.253, 4.385, -8.21], [-7.548, 0.054, -8.192], [-2.604, 3.549, -8.181], [-6.333, 0.948, -8.18], [-4.976, 3.537, -8.159], [-1.215, 0.959, -8.157], [-3.796, 4.424, -8.082], [-0.005, 6.202, -6.962], [-3.788, 5.395, -6.956], [-2.507, 6.257, -6.933], [-1.282, 5.324, -6.941], [-5.064, 6.256, -6.948], [-6.291, 5.32, -6.933], [-6.301, 1.794, -6.914], [-2.531, 2.64, -6.906], [-1.251, 1.798, -6.905], [-3.783, 1.73, -6.898], [-0.006, 2.698, -6.897], [-5.028, 2.638, -6.893], [-7.554, 7.109, -5.679], [-5.046, 0.004, -5.672], [-2.535, 3.566, -5.666], [-1.269, 4.449, -5.667], [-2.512, 0.006, -5.664], [-6.289, 4.45, -5.66], [-5.032, 3.557, -5.651], [-1.252, 0.892, -5.662], [-6.302, 0.887, -5.66], [-3.78, 0.871, -5.65], [-7.554, 3.573, -5.656], [-3.787, 4.466, -5.656], [-7.556, 6.227, -4.412], [-2.518, 6.232, -4.406], [-6.294, 5.345, -4.403], [-2.519, 2.669, -4.404], [-5.04, 6.231, -4.414], [-3.78, 5.35, -4.405], [-1.264, 5.344, -4.408], [-5.034, 2.662, -4.398], [-3.777, 1.78, -4.403], [-1.256, 1.781, -4.404], [-0.001, 2.668, -4.401], [-6.297, 1.782, -4.403], [0.0, 0.0, -3.147], [-1.259, 4.451, -3.147], [0.0, 3.561, -3.147], [-1.259, 0.89, -3.147], [-5.036, 0.0, -3.147], [-6.294, 4.451, -3.147], [-5.036, 3.561, -3.147], [-6.294, 0.89, -3.147], [-2.518, 0.0, -3.147], [-3.777, 4.451, -3.147], [-2.518, 3.561, -3.147], [-3.777, 0.89, -3.147], [-6.294, 1.78, -1.888], [0.0, 6.231, -1.888], [-6.294, 5.341, -1.888], [0.0, 2.67, -1.888], [-3.777, 1.78, -1.888], [-5.036, 6.231, -1.888], [-3.777, 5.341, -1.888], [-5.036, 2.67, -1.888], [-1.259, 1.78, -1.888], [-2.518, 6.231, -1.888], [-1.259, 5.341, -1.888], [-2.518, 2.67, -1.888], [-5.036, 3.561, -0.629], [-6.294, 0.89, -0.629], [-5.036, 0.0, -0.629], [-6.294, 4.451, -0.629], [-2.518, 3.561, -0.629], [-3.777, 0.89, -0.629], [-2.518, 0.0, -0.629], [-3.777, 4.451, -0.629], [0.0, 3.561, -0.629], [-1.259, 0.89, -0.629], [0.0, 0.0, -0.629], [-1.259, 4.451, -0.629], [-3.777, 5.341, 0.629], [-5.036, 2.67, 0.629], [-3.777, 1.78, 0.629], [-5.036, 6.231, 0.629], [-1.259, 5.341, 0.629], [-2.518, 2.67, 0.629], [-1.259, 1.78, 0.629], [-2.518, 6.231, 0.629], [-6.294, 5.341, 0.629], [-7.553, 2.67, 0.629], [-6.294, 1.78, 0.629], [-7.553, 6.231, 0.629], [-2.518, 0.0, 1.888], [-3.777, 4.451, 1.888], [-2.518, 3.561, 1.888], [-3.777, 0.89, 1.888], [0.0, 0.0, 1.888], [-1.259, 4.451, 1.888], [0.0, 3.561, 1.888], [-1.259, 0.89, 1.888], [-5.036, 0.0, 1.888], [-6.294, 4.451, 1.888], [-5.036, 3.561, 1.888], [-6.294, 0.89, 1.888], [-1.259, 1.78, 3.147], [-2.518, 6.231, 3.147], [-1.259, 5.341, 3.147], [-2.518, 2.67, 3.147], [-6.294, 1.78, 3.147], [-7.553, 6.231, 3.147], [-6.294, 5.341, 3.147], [-7.553, 2.67, 3.147], [-3.777, 1.78, 3.147], [-5.036, 6.231, 3.147], [-3.777, 5.341, 3.147], [-5.036, 2.67, 3.147], [-2.517, 3.564, 4.403], [-5.034, 3.566, 4.404], [-2.515, 0.01, 4.402], [0.006, 3.568, 4.404], [-7.555, -0.001, 4.411], [-6.293, 0.885, 4.402], [-5.03, 0.002, 4.403], [-6.289, 4.458, 4.408], [-3.775, 4.452, 4.406], [-1.257, 4.451, 4.408], [-3.778, 0.896, 4.403], [-1.253, 0.896, 4.404], [-2.513, 2.673, 5.656], [-2.511, 6.238, 5.658], [-6.288, 1.772, 5.658], [-7.543, 2.671, 5.66], [-5.034, 2.673, 5.663], [-7.545, 6.234, 5.674], [-6.287, 5.347, 5.667], [-1.256, 1.783, 5.662], [-3.77, 1.78, 5.664], [-3.77, 5.347, 5.665], [-5.031, 6.239, 5.667], [-1.254, 5.346, 5.666], [-2.51, 3.555, 6.912], [-3.772, 0.894, 6.928], [-6.291, 0.893, 6.921], [-2.516, 7.108, 6.926], [-3.78, 4.445, 6.923], [-1.253, 0.887, 6.922], [-5.032, 3.566, 6.927], [-6.289, 4.466, 6.924], [-0.006, 0.002, 6.937], [-1.242, 4.447, 6.925], [0.007, 3.563, 6.922], [-5.018, 0.01, 6.928], [-2.513, 2.636, 8.143], [-2.517, 6.191, 8.168], [-6.293, 1.82, 8.156], [-6.281, 5.39, 8.171], [-3.776, 5.319, 8.205], [-1.25, 1.762, 8.187], [-3.778, 1.766, 8.194], [-5.034, 2.695, 8.191], [-5.026, 6.266, 8.202], [-1.259, 5.321, 8.202], [0.004, 2.701, 8.187], [-7.548, 6.249, 8.211], [-2.515, 3.465, 9.408], [-6.294, 0.994, 9.422], [-2.509, 7.011, 9.428], [-6.282, 4.564, 9.434], [-3.729, 4.388, 9.476], [-7.511, 3.624, 9.474], [-1.294, 4.391, 9.498], [-1.282, 0.838, 9.494], [-3.73, 0.836, 9.502], [-5.061, 3.621, 9.509], [-5.067, 0.063, 9.5], [-7.498, 0.058, 9.512], [-2.51, 1.927, 10.569], [-2.428, 5.5, 10.702], [-6.321, 2.555, 10.598], [-6.262, 6.126, 10.74], [-5.478, 0.587, 12.737], [-3.778, 4.728, 12.76], [-6.897, 3.18, 12.764], [-1.033, 6.17, 12.675], [-2.387, 1.875, 12.847], [-6.19, 5.438, 13.777], [-1.611, 3.996, 14.037], [-0.162, 1.148, 14.036], [-3.191, -0.231, 14.04], [-4.632, 2.612, 14.044], [-6.918, 3.327, 15.261], [-5.429, 0.437, 15.241], [-3.898, 4.736, 15.266], [-2.399, 1.884, 15.322], [-0.9, 6.143, 15.237], [-1.636, 4.02, 16.567], [-7.684, 1.168, 16.565], [-6.182, 5.446, 16.537], [-4.672, 2.591, 16.572], [-3.161, -0.253, 16.57], [-3.922, 4.737, 17.842], [-2.407, 1.884, 17.859], [-0.885, 6.152, 17.831], [-6.925, 3.311, 17.839], [-5.425, 0.453, 17.844], [-1.651, 4.027, 19.126], [-7.682, 1.17, 19.122], [-6.168, 5.44, 19.135], [-4.668, 2.593, 19.15], [-3.167, -0.251, 19.147], [-3.914, 4.741, 20.448], [-2.408, 1.883, 20.422], [-0.883, 6.154, 20.403], [-6.938, 3.299, 20.436], [-5.431, 0.447, 20.472]]}, "structure_relaxed_in_r2scan": {"lattice_angstrom": [[0.0, 7.121, 0.0], [-7.553, 0.0, 0.0], [1.526, 0.339, 34.587]], "species": ["Mo", "Mo", "Mo", "Mo", "Mo", "Si", "Si", "Si", "Si", "Si", "C", "Si", "Si", "Si", "Si", "C", "C", "C", "C", "C", "C", "C", "C", "C", "C", "C", "C", "C", "C", "C", "C", "C", "C", "C", "C", "C", "C", "C", "C", "C", "C", "C", "C", "C", "C", "C", "C", "C", "C", "C", "C", "C", "C", "C", "C", "C", "C", "C", "C", "C", "C", "C", "C", "C", "C", "C", "C", "C", "C", "C", "C", "C", "C", "C", "C", "C", "C", "C", "C", "C", "C", "C", "C", "C", "C", "C", "C", "C", "C", "C", "C", "C", "C", "C", "C", "C", "C", "C", "C", "C", "C", "C", "C", "C", "C", "C", "C", "C", "C", "C", "C", "C", "C", "C", "C", "C", "C", "C", "C", "C", "C", "C", "C", "C", "C", "C", "C", "C", "C", "C", "C", "C", "C", "C", "C", "C", "C", "C", "C", "C", "C", "C", "C", "C", "C", "C", "C", "C", "C", "C", "C", "C", "C", "C", "C", "C", "C", "C", "C", "C", "C", "C", "C", "C", "C", "C", "C", "C", "C", "C", "C", "C", "C", "C", "C", "C", "C", "C", "C", "C", "C", "C", "C", "C", "C", "C", "C", "C", "C", "C", "C", "C", "C", "C", "C", "Si", "Si", "Si", "Si", "Si", "Si", "Si", "Si", "Si", "Mo", "Mo", "Mo", "Mo", "Mo", "Si", "Si", "Si", "Si", "Si", "Si", "Si", "Si", "Si", "Si", "Mo", "Mo", "Mo", "Mo", "Mo", "Si", "Si", "Si", "Si", "Si", "Si", "Si", "Si", "Si", "Si"], "cartesian_positions_angstrom": [[-0.226, 5.18, -12.893], [-1.769, 0.93, -12.896], [-3.202, 3.794, -12.872], [-6.228, 2.335, -12.81], [-4.745, 6.68, -12.858], [-2.54, 5.928, -11.671], [-5.416, 4.54, -11.608], [-3.933, 1.728, -11.602], [-0.875, 2.845, -11.512], [-7.325, 0.281, -11.458], [-7.524, 6.549, -9.661], [-5.878, 5.679, -9.562], [-1.695, 5.835, -9.531], [-0.094, 2.084, -9.376], [-3.8, 2.409, -9.364], [-5.087, 0.032, -8.268], [-2.447, 0.039, -8.246], [-3.768, 0.856, -8.254], [-1.322, 4.422, -8.241], [-0.011, 3.576, -8.218], [-6.251, 4.398, -8.209], [-7.537, 0.053, -8.194], [-2.593, 3.55, -8.187], [-6.331, 0.95, -8.193], [-4.971, 3.544, -8.17], [-1.203, 0.957, -8.17], [-3.781, 4.348, -7.962], [0.004, 6.198, -6.966], [-3.775, 5.41, -6.958], [-2.496, 6.259, -6.945], [-1.274, 5.325, -6.946], [-5.055, 6.25, -6.954], [-6.282, 5.318, -6.94], [-6.298, 1.797, -6.921], [-2.528, 2.63, -6.898], [-1.248, 1.798, -6.908], [-3.776, 1.732, -6.91], [-0.001, 2.706, -6.904], [-5.023, 2.628, -6.892], [-7.555, 7.113, -5.687], [-5.041, 0.001, -5.676], [-2.519, 3.56, -5.668], [-1.259, 4.453, -5.668], [-2.51, -0.001, -5.668], [-6.292, 4.453, -5.663], [-5.033, 3.559, -5.664], [-1.257, 0.891, -5.659], [-6.297, 0.887, -5.666], [-3.775, 0.87, -5.658], [-7.552, 3.57, -5.658], [-3.776, 4.443, -5.65], [-7.551, 6.23, -4.415], [-2.516, 6.231, -4.407], [-6.291, 5.342, -4.407], [-2.519, 2.668, -4.402], [-5.038, 6.232, -4.41], [-3.777, 5.348, -4.41], [-1.26, 5.343, -4.409], [-5.035, 2.668, -4.401], [-3.777, 1.776, -4.407], [-1.256, 1.781, -4.403], [0.001, 2.674, -4.402], [-6.296, 1.779, -4.408], [0.0, 0.0, -3.147], [-1.259, 4.451, -3.147], [0.0, 3.561, -3.147], [-1.259, 0.89, -3.147], [-5.036, 0.0, -3.147], [-6.294, 4.451, -3.147], [-5.036, 3.561, -3.147], [-6.294, 0.89, -3.147], [-2.518, 0.0, -3.147], [-3.777, 4.451, -3.147], [-2.518, 3.561, -3.147], [-3.777, 0.89, -3.147], [-6.294, 1.78, -1.888], [0.0, 6.231, -1.888], [-6.294, 5.341, -1.888], [0.0, 2.67, -1.888], [-3.777, 1.78, -1.888], [-5.036, 6.231, -1.888], [-3.777, 5.341, -1.888], [-5.036, 2.67, -1.888], [-1.259, 1.78, -1.888], [-2.518, 6.231, -1.888], [-1.259, 5.341, -1.888], [-2.518, 2.67, -1.888], [-5.036, 3.561, -0.629], [-6.294, 0.89, -0.629], [-5.036, 0.0, -0.629], [-6.294, 4.451, -0.629], [-2.518, 3.561, -0.629], [-3.777, 0.89, -0.629], [-2.518, 0.0, -0.629], [-3.777, 4.451, -0.629], [0.0, 3.561, -0.629], [-1.259, 0.89, -0.629], [0.0, 0.0, -0.629], [-1.259, 4.451, -0.629], [-3.777, 5.341, 0.629], [-5.036, 2.67, 0.629], [-3.777, 1.78, 0.629], [-5.036, 6.231, 0.629], [-1.259, 5.341, 0.629], [-2.518, 2.67, 0.629], [-1.259, 1.78, 0.629], [-2.518, 6.231, 0.629], [-6.294, 5.341, 0.629], [-7.553, 2.67, 0.629], [-6.294, 1.78, 0.629], [-7.553, 6.231, 0.629], [-2.518, 0.0, 1.888], [-3.777, 4.451, 1.888], [-2.518, 3.561, 1.888], [-3.777, 0.89, 1.888], [0.0, 0.0, 1.888], [-1.259, 4.451, 1.888], [0.0, 3.561, 1.888], [-1.259, 0.89, 1.888], [-5.036, 0.0, 1.888], [-6.294, 4.451, 1.888], [-5.036, 3.561, 1.888], [-6.294, 0.89, 1.888], [-1.259, 1.78, 3.147], [-2.518, 6.231, 3.147], [-1.259, 5.341, 3.147], [-2.518, 2.67, 3.147], [-6.294, 1.78, 3.147], [-7.553, 6.231, 3.147], [-6.294, 5.341, 3.147], [-7.553, 2.67, 3.147], [-3.777, 1.78, 3.147], [-5.036, 6.231, 3.147], [-3.777, 5.341, 3.147], [-5.036, 2.67, 3.147], [-2.517, 3.559, 4.404], [-5.036, 3.561, 4.406], [-2.518, -0.002, 4.404], [0.001, 3.56, 4.404], [-7.554, -0.001, 4.408], [-6.294, 0.887, 4.404], [-5.034, -0.001, 4.408], [-6.295, 4.452, 4.407], [-3.777, 4.448, 4.408], [-1.258, 4.45, 4.406], [-3.776, 0.889, 4.408], [-1.26, 0.889, 4.407], [-2.518, 2.667, 5.659], [-2.518, 6.229, 5.661], [-6.293, 1.778, 5.659], [-7.55, 2.67, 5.663], [-5.038, 2.67, 5.666], [-7.554, 6.228, 5.669], [-6.293, 5.342, 5.664], [-1.258, 1.78, 5.665], [-3.779, 1.78, 5.667], [-3.776, 5.341, 5.671], [-5.033, 6.229, 5.671], [-1.261, 5.34, 5.664], [-2.518, 3.552, 6.916], [-3.779, 0.878, 6.927], [-6.294, 0.891, 6.917], [-2.518, 7.109, 6.918], [-3.782, 4.439, 6.931], [-1.255, 0.884, 6.925], [-5.031, 3.564, 6.93], [-6.294, 4.459, 6.922], [-0.004, 0.004, 6.931], [-1.252, 4.444, 6.923], [-0.002, 3.564, 6.918], [-5.03, 0.003, 6.933], [-2.52, 2.629, 8.142], [-2.515, 6.188, 8.157], [-6.294, 1.81, 8.154], [-6.292, 5.382, 8.163], [-3.78, 5.324, 8.223], [-1.251, 1.762, 8.188], [-3.779, 1.752, 8.194], [-5.035, 2.674, 8.189], [-5.033, 6.249, 8.211], [-1.258, 5.315, 8.19], [0.002, 2.69, 8.182], [-7.554, 6.246, 8.203], [-2.525, 3.47, 9.419], [-6.296, 0.971, 9.418], [-2.501, 7.017, 9.407], [-6.298, 4.545, 9.419], [-3.754, 4.342, 9.465], [-7.517, 3.61, 9.464], [-1.296, 4.389, 9.486], [-1.287, 0.844, 9.483], [-3.734, 0.819, 9.503], [-5.08, 3.61, 9.498], [-5.078, 0.048, 9.515], [-7.507, 0.05, 9.511], [-2.516, 1.922, 10.553], [-2.247, 5.591, 10.696], [-6.32, 2.525, 10.6], [-6.28, 6.035, 10.715], [-5.547, 0.832, 12.728], [-3.825, 4.877, 12.713], [-6.975, 3.236, 12.715], [-1.136, 6.267, 12.655], [-2.462, 1.962, 12.828], [-6.256, 5.617, 13.417], [-1.709, 4.109, 14.029], [-0.228, 1.272, 14.082], [-3.229, -0.121, 14.083], [-4.708, 2.748, 14.051], [-6.996, 3.445, 15.26], [-5.501, 0.513, 15.246], [-3.908, 4.835, 15.282], [-2.474, 1.994, 15.328], [-1.001, 6.263, 15.256], [-1.697, 4.127, 16.595], [-7.736, 1.279, 16.597], [-6.239, 5.549, 16.623], [-4.747, 2.701, 16.598], [-3.222, -0.146, 16.607], [-3.99, 4.841, 17.865], [-2.47, 1.996, 17.896], [-0.938, 6.252, 17.85], [-6.989, 3.421, 17.871], [-5.487, 0.563, 17.868], [-1.713, 4.128, 19.16], [-7.742, 1.28, 19.142], [-6.231, 5.546, 19.173], [-4.73, 2.689, 19.173], [-3.217, -0.148, 19.17], [-3.966, 4.848, 20.488], [-2.459, 2.002, 20.457], [-0.962, 6.264, 20.438], [-6.987, 3.393, 20.484], [-5.498, 0.538, 20.496]]}}], "notes_on_the_results": {"notes": ["the search could add or remove atoms at the chemical potentials given, as if from a reservoir, and the interface energy includes what that gained; had the two crystals been their only source, with pure elements left over, the same cells would give 5.40 J/m², or less if those elements reacted in turn"]}, "run_times": ["structure search with the learned potential PET-MAD, 4 runs (196 to 236 atoms): 1,053 to 1,411 s each on 16 vCPUs (AMD EPYC, Intel Xeon).", "r²SCAN relaxation in our DFT code, 4 runs (196 to 236 atoms): 367 to 604 s each on 16 vCPUs (AMD EPYC).", "r²SCAN single point in our DFT code (196 atoms): 238 s on 16 vCPUs (AMD EPYC).", "r²SCAN single point in our DFT code, 3 runs (196 to 236 atoms): 82 to 235 s each on 16 vCPUs (AMD EPYC, Intel Xeon)."]}